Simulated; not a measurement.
{"formula": "Sr3Si5", "space_group": "P-62m", "property": "relaxed structure and formation energy", "method": {"name": "r²SCAN", "program": "dft", "known_error": "On alloys and other crystals with few anions or none in our tests, it missed measured formation enthalpies by 0.05 eV per atom and volumes by 1.5% on average. Its competing phases and elements may have used any of our builds. Put on one zero, their energies agreed within 0.13 meV per atom in nine of ten, but about one magnetic run in fifty ended in another state."}, "notes": ["A learned potential took the relaxation's first steps, and DFT finished it. No distortion of lower symmetry was looked for, except any that an order of spins or orbitals brings, so the crystal may be unstable against one.", "The hull is built from a list of measured and predicted phases of these elements, in the same method. Most of those were relaxed by a learned potential and then loosely by DFT, which in a few left the potential's cell as it was.", "The states at the Fermi level are averaged over about 0.1 eV.", "A label such as Si1 counts that element's sites, in the structure's order.", "The formation energy is relative to fcc Sr (ferromagnetic in r²SCAN, unlike the real metal; the moments lower that metal by about 8 meV per Sr atom) and diamond Si."], "caution": "Some of these results are doubtful; see the notes after them.", "structure": {"cell": {"a": 7.193, "c": 4.545}, "sites": [["Sr", "3f", 0.3282, 0, 0], ["Si", "2d", "1/3", "2/3", 0.5], ["Si", "3g", 0.6595, 0, 0.5]], "relaxed_in": "r²SCAN", "before_relaxation": {"source": "a guess, made by putting other elements into another crystal's structure, and relaxing or resizing it with learned potentials", "space_group": "P-62m", "cell": {"a": 7.177, "c": 4.561}, "sites": [["Sr", "3f", 0.3279, 0, 0], ["Si", "2d", "1/3", "2/3", 0.5], ["Si", "3g", 0.6605, 0, 0.5]]}}, "values": {"formation_energy_eV_per_atom": -0.443, "energy_above_hull_meV_per_atom": 12, "cohesive_energy_eV_per_atom": 4.03, "band_gap_eV": 0.0, "states_at_fermi_level_per_eV_per_atom": 0.35, "unenhanced_sommerfeld_coefficient_mJ_per_K2_per_mol_of_atoms": 0.81, "density_g_per_cm3": 3.29, "volume_Å3_per_atom": 25.45, "magnetic_order": "none", "dimensions_of_bonding": 3, "is_polar": false, "nearest_neighbours_Å": {"Si–Si": 2.37, "Sr–Si": 3.29}, "neighbours": {"Sr": "10 Si (2 at 3.29, 4 at 3.31 and 4 at 3.32 Å) and 6 Sr (2 at 4.09 and 4 at 4.19 Å)", "Si1": "3 Si at 2.37 Å and 6 Sr at 3.32 Å", "Si2": "2 Si at 2.37 Å (122° apart) and 6 Sr (2 at 3.29 and 4 at 3.31 Å)"}, "lowest_mixture_of_other_formulas": [{"formula": "SrSi2", "space_group": "P4_132", "share_of_atoms": 0.75, "formation_energy_eV_per_atom": -0.424, "structure_is_from": "the Materials Project"}, {"formula": "SrSi", "space_group": "Cmcm", "share_of_atoms": 0.25, "formation_energy_eV_per_atom": -0.547, "structure_is_from": "the Materials Project"}], "energy_above_that_mixture_meV_per_atom": 12}, "notes_on_the_results": {"notes": ["Learned potentials relaxed some other structures of this formula and put them higher, and DFT didn't calculate them, so one may still be lower. The nearest is in space group Cmcm, and is estimated to lie about 20 meV per atom higher.", "The relaxed crystal is itself among the listed phases, one built by analogy with a form of Yb₃Si₅.", "No moments survive from a start with parallel spins."]}, "run_times": {"relaxation_and_ground_state": ["The learned potential PET-MAD, first guess at the structure, which DFT may not use (8 atoms): 9 s on 4 vCPUs (AMD EPYC).", "r²SCAN single point, 4 runs (8 atoms): from 6 s (200 k-points, light settings) to 13 s (200 k-points, spin-polarised, light settings) on 4 vCPUs (AMD EPYC), summing to 40 s.", "r²SCAN relaxation (8 atoms, 216 k-points, 4 steps): 13 s on 4 vCPUs (AMD EPYC).", "r²SCAN single point with band energies (8 atoms, 324 k-points, bands at 116 k-points): 8 s on 16 vCPUs (AMD EPYC).", "Together these used 6.3 vCPU-minutes."]}}